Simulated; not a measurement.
{"formula": "PtCrSbO6", "space_group": "P4_2nm", "property": "band gap and magnetic moments under pressure", "method": {"name": "r²SCAN+U (U = 1 eV on Cr), from cells of slightly less and more volume with the shape and atoms relaxed, at 0 K", "program": "dft", "known_error": "In our tests of r²SCAN on nine mostly stiff crystals without moments, the gap's dE/d ln V was on average 1.0 eV from the measured one and its dE/dP 7 meV per GPa, though a soft crystal's error per GPa can be many times that, and those tests say nothing of a magnet's slopes."}, "notes": ["The slopes leave out spin–orbit coupling, which can change them.", "The remaining notes are on the crystal's structure and ground state.", "In our tests on oxides, the gap in r²SCAN with a U missed measured ones by 0.5 eV on average, and was about as often too wide as too narrow.", "r²SCAN+U can choose the wrong magnetic order, or give one to a crystal that really has none."], "values": {"gap_slope_with_pressure_meV_per_GPa": 19.8, "gap_slope_with_log_volume_eV": -4.6, "least_direct_gap_slope_with_log_volume_eV": -4.6, "log_moment_slope_with_log_volume": 0.16, "hydrostatic_bulk_modulus_GPa": 233}, "structure": {"cell": {"a": 4.579, "c": 9.303}, "sites": [["Pt", "2a", 0, 0, 0], ["Cr", "2a", 0, 0, 0.3335], ["Sb", "2a", 0, 0, 0.6657], ["O", "4c", 0.1924, 0.1924, 0.1694], ["O", "4c", 0.1917, 0.1917, 0.4995], ["O", "4c", 0.194, 0.194, 0.8314]], "relaxed_in": "r²SCAN+U (U = 1 eV on Cr)", "starting_structure": "a calculated one from the Alexandria database"}, "ground_state": {"method": "r²SCAN+U", "program": "dft", "energy_above_hull_meV_per_atom": 0, "band_gap_eV": 1.54, "band_gap_with_spin_orbit_eV": 1.53, "magnetic_order": "antiferromagnetic"}, "notes_on_the_results": {"notes": ["With 2% less and more volume (steps of 0.02 in ln V), and the shape and atoms relaxed, in the same magnetic order, the pressure changes by +4.89 and −4.43 GPa, which is a bulk modulus of 233 GPa. Each 1% of volume changes a by 0.40% and c by 0.21%.", "The r²SCAN+U gap changes by +92 meV when squeezed and by −92 meV when stretched, so dE/d ln V is −4.60 eV and dE/dP is 19.8 meV per GPa.", "The least direct gap changes by +88 meV when squeezed and by −96 meV when stretched, so its dE/d ln V is −4.60 eV and its dE/dP is 19.8 meV per GPa.", "The integral of the spin density's size, which is 0.35 μB per atom, changes by −0.31% when squeezed and by +0.33% when stretched, so d ln m/d ln V is 0.16."]}, "run_times": {"this_property": ["r²SCAN+U relaxation in a fixed cell, 5 runs (36 atoms, 100 k-points, spin-polarised): from 40 s (2 steps) to 72 s (5 steps) on 16 vCPUs (AMD EPYC), summing to 4.3 min.", "r²SCAN+U single point with band energies, 3 runs (36 atoms, 100 k-points, bands at 35 k-points, spin-polarised): 56 to 62 s each on 16 vCPUs (AMD EPYC), summing to 3.0 min.", "Together these used 1.9 vCPU-hours."]}}